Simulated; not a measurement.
{"formula": "ZrS2", "space_group": "P-3m1", "property": "relaxed structure and ground state", "method": {"name": "r²SCAN", "program": "ABINIT 10.8.3", "in_general": "The crystal is relaxed with density functional theory in ABINIT, a plane-wave PAW code, using r²SCAN, a meta-GGA functional, with spin. DFT starts from a learned potential's guess (PET-MAD or PET-OMat) where that lies near the starting structure, and from the starting structure too where the guess goes far. A few collinear magnetic orders are tried wherever a moment survives, and the relaxation keeps the starting symmetry unless such an order lowers it. All this is at 0 K, for perfectly ordered crystals, without zero-point energy, spin–orbit coupling, a Hubbard U or long-range dispersion forces. ABINIT's PAW files are the JTH set, which was made with PBE."}, "structure": {"cell": {"a": 3.691, "c": 6.103}, "sites": [["Zr", "1a", 0, 0, 0], ["S", "2d", "1/3", "2/3", 0.2351]], "relaxed_in": "r²SCAN", "starting_structure": "a calculated one from the Materials Project", "before_relaxation": {"space_group": "P-3m1", "cell": {"a": 3.691, "c": 6.041}, "sites": [["Zr", "1a", 0, 0, 0], ["S", "2d", "1/3", "2/3", 0.2379]]}}, "values": {"volume_Å3_per_atom": 24.01, "density_g_per_cm3": 3.58, "formation_energy_eV_per_atom": -1.803, "band_gap_eV": 1.37, "least_direct_gap_eV": 2.0, "magnetic_order": "none"}, "notes_on_the_results": {"notes": ["Relaxed ZrS₂: space group P-3m1, 3 atoms in the primitive cell, 24.01 Å³ per atom, 3.58 g/cm³", "Neighbours: Zr has 6 S at 2.57 Å [ZrS₆ octahedron]. S has 3 Zr at 2.57 Å. The shortest Zr–Zr distance is 3.69 Å.", "The strongest bonds, judged by their lengths, form layers, and the shortest contact between those is S–S at 3.87 Å.", "Formation energy: −1.803 eV per atom, from ω-Zr (space group P6/mmm, lower in r²SCAN than its usual form) and orthorhombic S₈ (space group Fddd).", "Magnetism: no moments survive from a start with parallel spins.", "Band gap (r²SCAN): 1.37 eV, indirect, from a point near k = (0.08, 0.08, 0) to L. The least direct gap is 2.00 eV, at Γ. Here k is in the reciprocal axes of the conventional cell."]}, "run_times": {"this_calculation": ["ABINIT, r²SCAN single point (3 atoms, 75 k-points, spin-polarised, light settings): 49 s on 16 vCPUs (AMD EPYC).", "The learned potential PET-OMat, finite-difference Hessian to precondition DFT's relaxation, 2 runs (3 atoms): 7 to 10 s each on 4 vCPUs (AMD EPYC).", "ABINIT, r²SCAN relaxation, 2 runs (3 atoms): 2.1 min (75 k-points, 4 steps) and 2.6 min (320 k-points, 3 steps) on 16 vCPUs (AMD EPYC).", "ABINIT, r²SCAN single point with band energies (3 atoms, 144 k-points, bands at 208 k-points): 77 s on 16 vCPUs (AMD EPYC).", "Together these used 1.8 vCPU-hours."]}}